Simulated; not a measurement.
{"defect": "interstitial H", "place": "10.9 Å from the electrode's outer plane at interface 1, in the monoclinic ZrO₂", "stack": "monoclinic ZrO₂(010) between TiN(001) electrodes with 5.5 more O per nm²", "series": ["Interstitial H, in a stack of monoclinic ZrO₂(010) between TiN(001) electrodes with 5.5 more O per nm², by its depth", "Interstitials in the middle of the oxide, in a stack of monoclinic ZrO₂(010) between TiN(001) electrodes with 5.5 more O per nm², by the element", "Interstitial H in the middle of the oxide, for monoclinic ZrO₂ between electrodes, by the electrode"], "model": "The clean cell has 300 atoms and an area of 108 Å², with sides of 10.7 and 10.8 Å. It repeats the electrode and the oxide with no vacuum, so it's a shorted capacitor with two interfaces, whose outer planes of metal are 22.0 Å apart. The electrode is 5 atomic planes of rock-salt TiN(001). It's strained by +3.3% and −2.3% in the plane, to fit the oxide, which has r²SCAN's lattice. The oxide has 6 O atoms beyond its formula for each interface. From interface 1 to 2, its planes of 8 cations have 14, 16, 16, 16, 16, 16, 16 and 14 O atoms before, between and after them. The learned potential PET-MAD annealed its faces from 2200 K, with springs that kept the electrode whole and the layers from mixing. r²SCAN took the lowest of 3 such stacks, tried 14 local disturbances on it (none of the last round lowered it by over 0.06 eV), and relaxed its atoms and period. It is one model, and a real interface has many structures.", "method": "Plane-wave PAW DFT, with waves that fade out about a cutoff of 510 eV and end at 561, a shifted 2×2×1 k-mesh and 0.2 eV of Gaussian smearing, extrapolated to none. The meta-GGA r²SCAN and the screened hybrid HSE06 each relaxed all the atoms, and the meta-GGA LAK is a single point on r²SCAN's structures. Each functional's last run had a search for lower electronic states, and a free spin unless a note says otherwise. A hybrid gives the oxide the widest gap of these, and is the least suited to the metal. The learned potential PET-MAD relaxed 26 starts at this site. r²SCAN relaxed 3 of the resulting forms, and then the lowest with its ions moved as for a higher and a lower charge. HSE06 began from r²SCAN's lowest, from any near rival of another charge, and with those moves if a level lay near the Fermi level. Before r²SCAN's lowest form was chosen, another learned potential relaxed 64 distortions of the best so far, and r²SCAN relaxed 3 of the new forms that it gave. The lattice is the clean stack's. Every formation energy includes r²SCAN's step to a 4×4×1 mesh, which is +0.07 eV. The oxide's band edges are its bulk's in the same functional, lined up by the potential at its inner atoms. The cell is neutral, so any charge on the defect comes from the electrodes, whose Fermi level sets it. Every value is for this cell's 9.2 × 10¹³ defects per cm², with no correction to a lone defect. Inside the oxide that density favours smaller charges, lowers a positive defect's levels and raises a negative one's. No value has vibrations or temperature.", "known_errors": "Against 10 measured barriers for electrons, in stacks with stoichiometric interfaces, HSE06 was 1.34 eV off on average (42% of their size), mostly too low. That failed our check, as it did no better between like cases than predicting no change. Against 8 measured barriers for electrons, in stacks with oxidised interfaces, HSE06 was 0.80 eV off on average (25% of their size), mostly too low. That failed our check, as it did no better between like cases than predicting no change. A defect's shift of the barrier had the measured sign in 9 of 9 cases in HSE06, as a median over sites, though 7 of those medians were under 0.1 eV. No formation energy or size of a shift was checked. Where this model's barriers differ from a real gate's, a defect inside the oxide can take another charge there, and its energy differs by about its charge times that. In r²SCAN, doubling the cell's area (at one k-point) lowered the formation energies of charged defects inside the oxide by 0.07 to 0.21 eV in HfO₂ (four cases, averaging 3.5% of their mean size) and by 0.4 to 0.5 eV in SiO₂ (three, 23%). It moved two in amorphous Al₂O₃ by −0.1 and +0.7 eV, the second of which had rebuilt the small cell's glass, and two at an interface by up to 0.06 eV. A harder search, from other random starts, agreed within 0.02 eV in 22 of 23 sampled cases, and lowered one O vacancy in a glass by 1.4 eV (23%). Both used only PET-MAD. Further starts from another learned potential lowered 5 of 50 cases by over 0.1 eV, by a median of 0.4 eV (19%) and up to 4.8, and the method says whether this case had those. No search annealed, so a lower form can still be missed, above all in a glass.", "notes": ["Only places within 3 to 4 Å of one void were tried."], "conventions": "A formation energy exchanges atoms with H₂ molecules. Edges and peaks count from the Fermi level, and the near atoms' places from the defect, with z rising through the oxide from interface 1 to 2. The barrier runs from the Fermi level to the oxide's conduction edge, and HSE06's is for its own relaxed stack. The bands' shift fades towards a far electrode because the two are shorted. A peak is one in the density of Kohn–Sham states on the oxide's atoms near the defect, between −5 and +2.8 eV, and isn't a charge transition level. An orbital of both spins that lay wholly on those atoms would count as two states. The defect's charge state counts from the clean site, and is inferred from the count of electrons, the spin and the electrode's gain of Bader electrons, where those agree. Other charge states are given if they were found within 0.7 eV in r²SCAN, or 0.35 in HSE06. The electrode's gain is a tenth to four fifths of the charge, since the oxide's polarisation offsets part of it, and its outer layer can take part.", "formation_energy_eV": {"HSE06": 0.9, "LAK": 0.97, "r²SCAN": 0.87}, "inferred_charge_state": {"HSE06": "+1", "LAK": "+1", "r²SCAN": "+1"}, "electron_barrier_of_the_clean_interface_eV": {"HSE06": 1.65, "LAK": 1.42, "r²SCAN": 1.39}, "agreement_of_the_functionals": {"formation_energy": "the same sign in all, with a spread of 0.10 eV, or 11% of its mean size"}, "relaxed_structure": {"HSE06": {"bonds_angstrom": {"H301": {"O210": 0.97}}, "largest_move_of_a_host_atom_angstrom": {"within 5 Å": 0.26, "beyond": 0.07}, "near_atoms_angstrom": {"H301": [0.0, 0.0, 0.0], "O210": [-0.55, 0.27, 0.76], "O186": [0.26, 0.98, -1.62], "Zr202": [-0.71, 2.22, -0.27], "O190": [-1.05, -1.63, -1.33], "O193": [1.61, -1.64, -1.24], "Zr206": [-2.5, -0.76, 0.19], "O222": [1.97, 0.29, 1.73], "Zr226": [0.29, -0.83, 2.51], "O198": [-2.4, 1.01, -0.9], "O220": [-1.23, -2.07, 1.36], "O215": [1.45, -2.16, 1.29], "Zr178": [0.18, -0.72, -2.87], "Zr205": [2.92, -0.76, 0.25], "Zr204": [0.17, -3.04, -0.22], "O197": [2.93, 0.97, -0.9], "O214": [0.58, 2.96, 1.25]}}, "r²SCAN": {"bonds_angstrom": {"H301": {"O210": 0.98}}, "largest_move_of_a_host_atom_angstrom": {"within 5 Å": 0.25, "beyond": 0.08}}}, "other_minima_without_the_electronic_search": {"r²SCAN": [{"eV_higher": 0.04, "bonded_to": "one O"}, {"eV_higher": 1.03, "bonded_to": "three Zr"}]}, "electrons": {"HSE06": {"oxide_edges_nearest_the_defect_in_the_clean_stack_eV": {"valence": -3.52, "conduction": 1.69}, "those_edges_as_the_layer_of_defects_shifts_them_eV": {"valence": -3.78, "conduction": 1.43}, "peaks_that_it_adds_in_that_gap": "none found", "bader_electrons_gained_by_the_electrode": 0.39, "bader_charges": {"H301": 0.6, "O210": -1.33}, "their_changes_from_the_clean_stack": {"O210": 0.01}, "spin_on_the_near_atoms_muB": 0.0, "shift_of_the_oxide's_bands_eV_by_distance_from_that_interface": {"4 Å": -0.1, "7 Å": -0.2, "11 Å": -0.26, "15 Å": -0.22, "18 Å": -0.1}}, "LAK": {"oxide_edges_nearest_the_defect_in_the_clean_stack_eV": {"valence": -2.8, "conduction": 1.49}, "those_edges_as_the_layer_of_defects_shifts_them_eV": {"valence": -3.07, "conduction": 1.22}, "peaks_that_it_adds_in_that_gap": "none found", "bader_electrons_gained_by_the_electrode": 0.37, "bader_charges": {"H301": 0.58, "O210": -1.32}, "their_changes_from_the_clean_stack": {"O210": 0.02}, "spin_on_the_near_atoms_muB": 0.0, "shift_of_the_oxide's_bands_eV_by_distance_from_that_interface": {"4 Å": -0.11, "7 Å": -0.21, "11 Å": -0.28, "15 Å": -0.23, "18 Å": -0.11}}, "r²SCAN": {"oxide_edges_nearest_the_defect_in_the_clean_stack_eV": {"valence": -2.7, "conduction": 1.46}, "those_edges_as_the_layer_of_defects_shifts_them_eV": {"valence": -2.97, "conduction": 1.18}, "peaks_that_it_adds_in_that_gap": "none found", "bader_electrons_gained_by_the_electrode": 0.36, "bader_charges": {"H301": 0.59, "O210": -1.31}, "their_changes_from_the_clean_stack": {"O210": 0.01}, "spin_on_the_near_atoms_muB": 0.0, "shift_of_the_oxide's_bands_eV_by_distance_from_that_interface": {"4 Å": -0.11, "7 Å": -0.21, "11 Å": -0.28, "15 Å": -0.22, "18 Å": -0.11}}}, "run_times": ["search of the defect's forms with the learned potential PET-MAD (301 atoms): 352 s on 16 vCPUs (AMD EPYC).", "relaxation with r²SCAN (300 atoms): 106 s on 16 vCPUs (AMD EPYC).", "single point with r²SCAN, 4 runs (300 to 301 atoms): 220 to 1,149 s each on 32 vCPUs (AMD EPYC).", "relaxation with r²SCAN, 8 runs (301 atoms): 402 to 757 s each on 32 vCPUs (AMD EPYC).", "relaxations with a learned potential, and not DFT (301 atoms): 7 s on one shared H100.", "single point with HSE06 (300 atoms): 459 s on one H200.", "relaxation with HSE06 (300 atoms): 44 s on one H200.", "single point with HSE06, 2 runs (300 to 301 atoms): 235 to 279 s each on one H100.", "relaxation with HSE06 (301 atoms): 54 s on one H100.", "single point with LAK, 2 runs (300 to 301 atoms): 577 to 900 s each on 32 vCPUs (AMD EPYC)."]}